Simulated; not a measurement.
{"material": "amorphous SiO₂/largely crystalline HfO₂ with an oxide layer of 50% Ra and 50% Zr, at 10.9×10¹⁴ cations/cm²", "family": "thinner and thicker dipole layers between amorphous silica and largely crystalline hafnia", "design": {"dopant": "Ra", "codopant": "Zr", "share": 50, "cations": 12}, "added_cations_1e14_per_cm2": {"Ra": 5.44, "Zr": 5.44}, "method": "Learned potentials made this structure. NEP89 quenched the two films, and PET-MAD relaxed them, and then, with every mass set to 25 u, melted the middle of the stack at 5000 K, held it at 3200 K for 4.5 ps, cooled it to 1400 K in 9 ps and then to 100 K, and relaxed it. r²SCAN at 500 eV (PAW, Γ point, dipole correction) then relaxed it for up to 12 steps, towards 0.12 eV/Å. Atoms tagged 0 stayed where the potentials put them, and those tagged 2 moved as one body. The undoped stacks' and crystalline oxides' values were calculated beforehand in the DFT code, with the same PAW files. A threshold shift is the vacuum step of a blank, which is the same stack with a layer of HfO₂, less this stack's. The blank's layer has as many cations as this one. What HSE06 adds to the blank is taken from a blank with eight. No cell was tested for whether bonds still join the silica to the hafnia.", "check_against_measurements": "At this dose the method failed its check. With La, Al and Y, mean shifts from the blank were 0.37 V off, where predicting no shift gives 0.29, though the three came out in the measured order. From the stack with no layer, which wasn't the check's zero, they were 0.20 V off. The measured values were interpolated or scaled from other doses, and the other elements and quantities are unchecked at this one. No measured shift was compared for Ra. No measured shift was compared for Zr.", "limits": "There is no silicon channel, gate metal or fixed charge, and the layer was put at the interface by hand. The potentials have no explicit long-range electrostatics. PET-MAD's energies favour large dipoles more than r²SCAN's do, so it probably exaggerates differences between layers. The slab's free faces can set its gap. The melt's height is fixed by an assumed volume for each oxide, which the added thickness mostly repeats.", "note": "This is one small glass. Its step scatters from glass to glass by 0.6 to 1.2 V, depending on the layer, so only the mean of many is a prediction. A state's shares are as the DFT code divides it among the atoms, and another division would give other shares.", "zero_of_the_shifts": "The blank only adds HfO₂ to HfO₂, which should shift nothing, yet its vacuum step lies 0.41 ± 0.05 V from that of the stack with no layer, for an unknown cause. So the zero of these shifts is unsure by about that much, and those from the blank were mostly more negative than the measured ones.", "threshold_shift_of_all_cells_V": {"mean": -0.946, "standard_error": 0.072, "cells": 127, "mean_from_the_stack_with_no_layer": -0.534}, "r2SCAN": {"vacuum_step_hafnia_less_silica_eV": 0.197, "slab_gap_eV": 3.564, "highest_filled_state_shares": {"O": 0.92, "Si": 0.0, "Hf": 0.02, "Zr": 0.02, "Ra": 0.04}, "lowest_empty_state_shares": {"O": 0.58, "Si": 0.14, "Hf": 0.09, "Zr": 0.15, "Ra": 0.05}, "threshold_shift_V": -1.55, "largest_force_left_eV_per_angstrom": 0.11, "dopants": {"Ra": {"effective_coordination_number": 6.18, "oxygen_bond_angstrom": 2.808, "share_of_its_oxygens_on_Si": 0.21, "share_of_its_oxygens_on_Hf": 0.65}, "Zr": {"effective_coordination_number": 4.57, "oxygen_bond_angstrom": 2.051, "share_of_its_oxygens_on_Si": 0.21, "share_of_its_oxygens_on_Hf": 0.5}}, "Si_O_Si_bridges": 44, "oxygens_on_one_Si": 8, "O_O_bonds": 0}, "structure_from_the_learned_potentials": {"cell_angstrom": [10.5, 10.5, 31.0], "elements": "O O O O Si Si O Si Si Si Si O O Si O O O O Si O O O Si O O O Si Si O Si Si Si Si O O O O Si O O O Si O Si O O O O Si O O O O O O Si Si O Si O O O O O Si O O O O Si O O Hf O O O O O O O O O O O O O O Hf O Hf O Hf O O Hf O O O O O Hf Hf O Hf O O O O O Hf O Hf Hf Hf O Hf O Hf O Hf O O O O O O Hf Hf Hf O Hf O O O Hf Hf Hf O O O O Hf Hf O Zr O O O O Zr Zr Ra O O Ra Ra O O O Ra Zr O Ra Zr O O O O O O Zr O O Ra", "tags": "111001101011111101001001001001000101011101111011100000110100111010100101112111121122211222112212121121212222222112221212121211122212112121121112111111111111111111111111111111", "positions_angstrom": [[2.031, 2.68, 9.62], [0.106, 5.2, 13.466], [4.975, 0.246, 13.602], [1.158, 9.436, 7.218], [10.282, 9.322, 8.024], [1.057, 5.982, 14.603], [4.074, 3.132, 11.297], [3.871, 9.848, 6.532], [3.737, 10.137, 14.496], [7.702, 5.45, 6.483], [4.084, 10.114, 9.635], [4.12, 6.244, 10.854], [1.348, 4.607, 11.24], [7.806, 7.806, 10.76], [3.803, 8.672, 10.334], [9.746, 2.996, 12.081], [6.388, 6.367, 6.284], [1.525, 7.268, 10.34], [8.786, 3.986, 8.876], [4.925, 8.612, 6.362], [10.315, 4.346, 9.215], [4.45, 1.598, 8.853], [5.206, 7.167, 7.045], [4.199, 8.706, 15.098], [5.641, 7.363, 8.61], [8.546, 9.056, 5.444], [3.02, 7.469, 10.964], [4.771, 2.083, 7.34], [7.656, 3.997, 5.749], [1.342, 4.148, 9.66], [1.164, 9.407, 5.606], [3.706, 4.853, 7.94], [9.131, 0.048, 5.847], [4.997, 4.882, 8.997], [3.899, 6.18, 7.004], [8.015, 3.486, 10.204], [9.299, 10.493, 7.476], [8.243, 2.55, 11.509], [7.959, 0.956, 11.1], [0.443, 5.745, 16.044], [9.624, 7.906, 7.563], [0.211, 8.171, 10.726], [2.784, 7.579, 12.561], [1.66, 8.551, 13.254], [5.662, 10.361, 10.098], [0.422, 7.996, 5.198], [3.197, 0.587, 10.624], [6.789, 6.522, 10.664], [5.44, 6.247, 9.781], [3.931, 3.467, 7.108], [6.352, 2.299, 7.208], [4.395, 0.877, 6.297], [0.125, 0.099, 5.14], [2.744, 9.601, 5.347], [0.85, 9.159, 17.482], [3.466, 2.124, 10.189], [9.46, 7.758, 5.928], [9.339, 7.287, 10.902], [7.792, 2.586, 6.554], [8.871, 6.288, 5.708], [7.172, 2.883, 12.658], [7.809, 9.006, 9.622], [1.096, 7.644, 14.481], [8.246, 1.367, 5.565], [7.136, 10.109, 10.656], [8.867, 2.793, 7.766], [8.657, 6.489, 17.53], [2.251, 5.004, 8.639], [7.91, 5.144, 8.089], [0.529, 3.918, 12.513], [3.472, 9.816, 8.12], [0.05, 9.326, 9.618], [9.054, 0.577, 21.47], [1.834, 4.252, 20.354], [1.45, 9.402, 25.857], [3.026, 6.43, 17.02], [5.086, 5.673, 13.774], [5.674, 6.064, 21.1], [3.214, 5.907, 22.223], [6.692, 5.904, 25.86], [1.82, 7.812, 20.809], [4.017, 4.882, 19.199], [1.764, 7.652, 24.04], [9.508, 9.407, 25.807], [9.504, 5.912, 25.814], [2.515, 3.458, 17.04], [0.206, 1.855, 21.406], [5.545, 0.655, 25.428], [4.295, 4.162, 23.847], [8.137, 5.908, 24.338], [0.564, 5.772, 22.416], [3.857, 7.69, 21.477], [4.294, 0.655, 23.842], [7.02, 4.157, 24.044], [7.319, 4.256, 21.324], [7.019, 0.656, 24.044], [9.555, 7.434, 20.531], [4.25, 5.914, 25.805], [7.986, 5.933, 22.272], [7.032, 7.889, 19.488], [5.549, 4.156, 25.432], [1.828, 0.565, 21.62], [7.019, 7.656, 24.046], [3.794, 4.324, 21.176], [1.768, 0.655, 24.04], [9.547, 0.656, 23.854], [9.506, 2.406, 25.809], [6.693, 9.406, 25.86], [1.765, 4.158, 24.034], [2.882, 9.404, 24.324], [4.252, 9.407, 25.797], [0.264, 7.625, 22.117], [0.645, 8.831, 19.425], [0.302, 0.654, 25.435], [9.546, 4.158, 23.855], [5.544, 7.655, 25.432], [0.3, 9.753, 21.862], [0.303, 4.155, 25.435], [0.622, 6.84, 18.561], [0.3, 7.653, 25.438], [8.12, 9.382, 22.204], [1.449, 5.901, 25.858], [4.187, 3.187, 14.189], [1.449, 2.408, 25.851], [7.999, 2.374, 22.184], [2.857, 2.425, 22.085], [5.665, 6.288, 18.778], [2.885, 5.906, 24.326], [8.135, 9.406, 24.336], [4.252, 2.407, 25.796], [0.474, 3.927, 21.832], [6.693, 2.406, 25.856], [5.538, 3.326, 20.964], [8.871, 7.407, 15.001], [8.137, 2.406, 24.334], [7.156, 7.637, 21.484], [2.884, 2.407, 24.322], [3.07, 9.554, 22.231], [7.339, 4.998, 19.372], [9.547, 7.653, 23.854], [5.563, 8.728, 21.722], [9.419, 5.722, 19.184], [5.761, 2.075, 13.834], [4.294, 7.654, 23.844], [9.979, 7.721, 16.599], [4.252, 7.572, 19.525], [9.601, 10.102, 19.6], [1.98, 0.041, 19.726], [8.658, 9.329, 17.063], [1.986, 5.137, 18.21], [4.526, 6.364, 15.748], [7.057, 9.152, 14.98], [0.433, 2.099, 15.583], [1.751, 3.166, 13.24], [8.208, 4.853, 15.457], [0.186, 1.739, 18.079], [9.364, 4.245, 20.734], [0.055, 4.339, 18.301], [0.505, 8.856, 12.169], [5.458, 0.78, 21.578], [3.727, 4.618, 12.859], [5.992, 10.48, 17.882], [3.632, 9.24, 17.731], [2.193, 2.56, 15.235], [2.572, 5.428, 14.416], [5.58, 5.017, 16.815], [5.658, 7.495, 17.01], [7.25, 8.932, 11.891], [2.328, 9.939, 13.686], [3.353, 0.826, 15.582], [7.58, 9.71, 18.695], [7.581, 0.798, 20.054], [6.637, 2.107, 15.478], [5.281, 2.599, 17.733]]}, "structure_after_r2SCAN": {"cell_angstrom": [10.5, 10.5, 31.0], "elements": "O O O O Si Si O Si Si Si Si O O Si O O O O Si O O O Si O O O Si Si O Si Si Si Si O O O O Si O O O Si O Si O O O O Si O O O O O O Si Si O Si O O O O O Si O O O O Si O O Hf O O O O O O O O O O O O O O Hf O Hf O Hf O O Hf O O O O O Hf Hf O Hf O O O O O Hf O Hf Hf Hf O Hf O Hf O Hf O O O O O O Hf Hf Hf O Hf O O O Hf Hf Hf O O O O Hf Hf O Zr O O O O Zr Zr Ra O O Ra Ra O O O Ra Zr O Ra Zr O O O O O O Zr O O Ra", "tags": "111001101011111101001001001001000101011101111011100000110100111010100101112111121122211222112212121121212222222112221212121211122212112121121112111111111111111111111111111111", "positions_angstrom": [[1.98, 2.593, 9.425], [-0.104, 4.832, 13.33], [4.828, -0.287, 13.516], [1.158, 9.436, 7.218], [10.282, 9.322, 8.024], [0.814, 5.578, 14.511], [3.969, 3.03, 11.179], [3.871, 9.848, 6.532], [3.623, 9.613, 14.468], [7.702, 5.45, 6.483], [4.018, 9.99, 9.664], [4.093, 6.184, 10.741], [1.337, 4.324, 11.236], [7.801, 7.699, 10.608], [3.675, 8.601, 10.382], [9.665, 2.67, 11.899], [6.388, 6.367, 6.284], [1.481, 7.142, 10.213], [8.786, 3.986, 8.876], [4.925, 8.612, 6.362], [10.314, 4.35, 9.185], [4.45, 1.598, 8.853], [5.206, 7.167, 7.045], [3.988, 8.139, 14.99], [5.641, 7.363, 8.61], [8.546, 9.056, 5.444], [2.944, 7.319, 10.93], [4.771, 2.083, 7.34], [7.656, 3.997, 5.749], [1.336, 4.073, 9.613], [1.164, 9.407, 5.606], [3.706, 4.853, 7.94], [9.131, 0.048, 5.847], [5.036, 4.849, 8.928], [3.899, 6.18, 7.004], [7.968, 3.475, 10.171], [9.299, 10.493, 7.476], [8.15, 2.339, 11.336], [7.986, 0.83, 10.669], [0.189, 5.188, 15.91], [9.624, 7.906, 7.563], [0.176, 8.033, 10.632], [2.629, 7.298, 12.502], [1.474, 8.193, 13.244], [5.605, 10.223, 10.028], [0.422, 7.996, 5.198], [3.125, 0.521, 10.562], [6.776, 6.426, 10.621], [5.421, 6.202, 9.752], [3.931, 3.467, 7.108], [6.352, 2.299, 7.208], [4.395, 0.877, 6.297], [0.125, 0.099, 5.14], [2.744, 9.601, 5.347], [0.453, 8.337, 17.48], [3.382, 2.038, 10.074], [9.46, 7.758, 5.928], [9.311, 7.135, 10.672], [7.792, 2.586, 6.554], [8.871, 6.288, 5.708], [7.038, 2.416, 12.493], [7.746, 8.844, 9.406], [0.837, 7.231, 14.372], [8.246, 1.367, 5.565], [7.13, 9.973, 10.438], [8.867, 2.793, 7.766], [8.208, 5.673, 17.396], [2.251, 5.004, 8.639], [7.91, 5.144, 8.089], [0.412, 3.576, 12.428], [3.472, 9.816, 8.12], [0.042, 9.286, 9.613], [8.558, -0.369, 21.404], [1.323, 3.328, 20.219], [0.913, 8.443, 25.789], [2.662, 5.724, 16.994], [4.972, 5.103, 13.805], [5.078, 5.262, 20.976], [2.706, 4.951, 22.14], [6.155, 4.945, 25.792], [1.302, 6.844, 20.797], [3.491, 4.069, 19.089], [1.227, 6.693, 23.972], [8.97, 8.448, 25.739], [8.967, 4.952, 25.746], [2.106, 2.757, 16.842], [-0.312, 0.915, 21.373], [5.008, -0.304, 25.36], [3.758, 3.203, 23.779], [7.6, 4.949, 24.27], [0.038, 4.796, 22.388], [3.362, 6.77, 21.399], [3.757, -0.304, 23.774], [6.483, 3.198, 23.976], [6.877, 3.286, 21.206], [6.482, -0.303, 23.976], [9.03, 6.46, 20.472], [3.713, 4.955, 25.737], [7.403, 4.958, 22.196], [6.536, 7.06, 19.451], [5.012, 3.197, 25.364], [1.32, -0.359, 21.596], [6.482, 6.697, 23.978], [3.288, 3.43, 21.034], [1.231, -0.304, 23.972], [9.01, -0.303, 23.786], [8.969, 1.447, 25.741], [6.156, 8.447, 25.792], [1.228, 3.199, 23.966], [2.345, 8.445, 24.256], [3.714, 8.448, 25.729], [-0.279, 6.638, 22.044], [0.213, 7.958, 19.424], [-0.235, -0.305, 25.367], [9.009, 3.199, 23.787], [5.007, 6.696, 25.364], [-0.193, 8.792, 21.776], [-0.234, 3.196, 25.367], [0.136, 5.988, 18.513], [-0.237, 6.694, 25.37], [7.616, 8.444, 22.137], [0.912, 4.942, 25.79], [3.991, 2.579, 14.052], [0.912, 1.449, 25.783], [7.488, 1.441, 22.115], [2.322, 1.516, 22.0], [5.135, 5.549, 18.724], [2.348, 4.947, 24.258], [7.598, 8.447, 24.268], [3.715, 1.448, 25.728], [0.008, 2.983, 21.69], [6.156, 1.447, 25.788], [5.048, 2.457, 20.815], [8.601, 6.82, 14.898], [7.6, 1.447, 24.266], [6.619, 6.719, 21.427], [2.347, 1.448, 24.254], [2.542, 8.616, 22.172], [6.841, 4.155, 19.301], [9.01, 6.694, 23.786], [5.053, 7.824, 21.714], [8.93, 4.815, 19.03], [5.61, 1.548, 13.681], [3.757, 6.695, 23.776], [9.548, 6.984, 16.602], [3.716, 6.843, 19.441], [9.126, 9.188, 19.557], [1.508, -0.847, 19.698], [8.282, 8.592, 17.045], [1.53, 4.36, 18.052], [4.191, 5.796, 15.755], [6.8, 8.648, 14.953], [0.272, 1.028, 15.442], [1.526, 2.753, 13.233], [7.777, 4.312, 15.173], [-0.33, 0.786, 17.972], [8.899, 3.301, 20.59], [-0.416, 3.5, 18.082], [0.376, 8.602, 12.125], [4.965, -0.103, 21.532], [3.548, 4.148, 12.917], [5.689, 9.789, 17.685], [3.209, 8.636, 17.642], [1.919, 1.77, 15.131], [2.363, 5.124, 14.28], [5.182, 4.4, 16.769], [5.236, 6.889, 17.059], [7.313, 8.868, 11.71], [2.158, 9.57, 13.707], [3.325, 0.255, 15.609], [7.108, 8.875, 18.626], [7.116, -0.063, 19.977], [6.502, 1.577, 15.295], [4.998, 1.936, 17.668]]}, "run_times": ["melt and quench of 2 cells with the learned potential PET-MAD, 64 runs (174 atoms): 2,303 to 6,166 s each on 4 vCPUs (AMD EPYC, Intel Xeon).", "r²SCAN relaxation, 127 runs (174 atoms): 258 to 2,136 s each on 16 vCPUs (AMD EPYC, Intel Xeon).", "HSE06 single point, 4 runs (174 atoms): 678 to 1,135 s each on 16 vCPUs (AMD EPYC)."]}